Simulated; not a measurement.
{"series": "on α-cristobalite SiO₂(101) with 4.9 single silanols per nm², at a grafted M–OH: Sn(NMe₂)₄ binds at O–H and loses NMe₂ as HNMe₂", "what_changes": "the hydroxide or amide that is grafted beneath", "about": "These values are gathered from the members' own records, and the series may have further members that aren't given here. A pair of members is compared in the methods that have both. The methods disagree on it if two put it in opposite orders, each by more than any stated margin, and it's otherwise too close to tell if one is within that margin. Signs are counted likewise. A percentage is null where the mean size is within the margin. Agreement between methods doesn't show that they're right.", "quantities": [{"quantity": "the barrier from the lowest earlier minimum on the surface to the saddle, in eV", "methods_and_checks": [{"for": ["Al(OH)₂", "B(OH)₂", "Ga(OH)₂", "Si(OH)₃", "Ta(OH)₄"], "about": "Plane-wave PAW DFT on slabs in VASP 6.6.1, with no zero-point terms. A learned potential proposed the structures, r²SCAN+rVV10 converged them, and any other method is a single point on those. This sort of step missed our check against measurements. Against 4 measured apparent activation energies, of silanes with silica's OH and of water with Al–CH₃, with zero-point terms added, r²SCAN+rVV10 was off by 0.27 eV on average (31% of their mean size), and too low in 2. On the same structures the error was 0.26 eV (30%) in HSE06-D3(BJ), 0.28 eV (33%) in rev-vdW-DF2, 0.48 eV (56%) in RPBE. Of 5 differences over 0.3 eV between those cases, r²SCAN+rVV10 had the right sign in 3, and was off by 0.45 eV (55%) on average. One reference was measured in supercritical CO₂, and one is our slope through two measured rates. No barrier of a metal precursor, or on a nitride, was checked. As a rough test of energies, one molecule's ligand exchanges in r²SCAN+rVV10 released this share of a whole cycle's measured heat, which includes the film's condensation: 72% for Al₂O₃. These checks, and any counts of repeated searches, are from calculations in our DFT code, another code. On our DFT code's structures for 81 cases, VASP's barriers and energies differed from that code's by a mean 0.016 eV in r²SCAN+rVV10 (1.4% of their mean size), by 0.009 eV or less in HSE06-D3(BJ) and RPBE (under 1%), and by 0.031 eV in rev-vdW-DF2 (3%). In the 38 quickest of 64 cases that were repeated whole, r²SCAN+rVV10's values differed by a median 0.013 eV (1%). But three of those searches ended with another path or site, and had values up to fourfold, or 1.5 eV, apart. RPBE has no dispersion term, so can put a state that dispersion binds, as it does a large adsorbed molecule, far too high. The methods' agreement is therefore also counted without it. A value “on a cluster” is a hybrid's on the slab, corrected to the named method on a cluster that is cut from it, and so isn't independent of that hybrid's."}, {"for": ["Ge(OH)₃", "In(OH)₂", "La(OH)₂", "Mg(OH)", "Sn(OH)₃", "Y(OH)₂", "Zn(OH)", "Zr(OH)₃"], "about": "Plane-wave PAW DFT on slabs in VASP 6.6.1, with no zero-point terms. A learned potential proposed the structures, r²SCAN+rVV10 converged them, and any other method is a single point on those. This sort of step missed our check against measurements. Against 4 measured apparent activation energies, of silanes with silica's OH and of water with Al–CH₃, with zero-point terms added, r²SCAN+rVV10 was off by 0.27 eV on average (31% of their mean size), and too low in 2. On the same structures the error was 0.26 eV (30%) in HSE06-D3(BJ), 0.28 eV (33%) in rev-vdW-DF2, 0.48 eV (56%) in RPBE. Of 5 differences over 0.3 eV between those cases, r²SCAN+rVV10 had the right sign in 3, and was off by 0.45 eV (55%) on average. One reference was measured in supercritical CO₂, and one is our slope through two measured rates. No barrier of a metal precursor, or on a nitride, was checked. As a rough test of energies, one molecule's ligand exchanges in r²SCAN+rVV10 released this share of a whole cycle's measured heat, which includes the film's condensation: 72% for Al₂O₃. These checks, and any counts of repeated searches, are from calculations in our DFT code, another code. On our DFT code's structures for 81 cases, VASP's barriers and energies differed from that code's by a mean 0.016 eV in r²SCAN+rVV10 (1.4% of their mean size), by 0.009 eV or less in HSE06-D3(BJ) and RPBE (under 1%), and by 0.031 eV in rev-vdW-DF2 (3%). In the 38 quickest of 64 cases that were repeated whole, r²SCAN+rVV10's values differed by a median 0.013 eV (1%). But three of those searches ended with another path or site, and had values up to fourfold, or 1.5 eV, apart. RPBE has no dispersion term, so can put a state that dispersion binds, as it does a large adsorbed molecule, far too high. The methods' agreement is therefore also counted without it."}], "agreement": {"margin": 0.03, "all methods but RPBE and ωB97M-V on a cluster": {"on_each_pair's_order": {"agree": 35, "disagree": 4, "too_close_to_tell": 16}}, "all methods": {"on_each_pair's_order": {"agree": 23, "disagree": 20, "too_close_to_tell": 12}}, "HSE06-D3(BJ) against r²SCAN+rVV10": {"on_each_pair's_order": {"agree": 37, "disagree": 3, "too_close_to_tell": 15}, "mean_difference": 0.0291, "mean_absolute_difference_as_percent_of_the_mean_size": 24.3}, "rev-vdW-DF2 against r²SCAN+rVV10": {"on_each_pair's_order": {"agree": 37, "disagree": 4, "too_close_to_tell": 14}, "mean_difference": -0.0382, "mean_absolute_difference_as_percent_of_the_mean_size": 19.7}, "RPBE against r²SCAN+rVV10": {"on_each_pair's_order": {"agree": 23, "disagree": 19, "too_close_to_tell": 13}, "mean_difference": 0.00727, "mean_absolute_difference_as_percent_of_the_mean_size": 57.4}, "ωB97M-V on a cluster against r²SCAN+rVV10": {"on_each_pair's_order": {"agree": 2, "disagree": 0, "too_close_to_tell": 1}, "mean_difference": 0.167, "mean_absolute_difference_as_percent_of_the_mean_size": 47.6}}}, {"quantity": "the largest rise on the whole way from the reactants to the products, any desorption included, in eV", "methods_and_checks": [{"for": ["Al(OH)₂", "B(OH)₂", "Ga(OH)₂", "Si(OH)₃", "Ta(OH)₄"], "about": "Plane-wave PAW DFT on slabs in VASP 6.6.1, with no zero-point terms. A learned potential proposed the structures, r²SCAN+rVV10 converged them, and any other method is a single point on those. This sort of step missed our check against measurements. Against 4 measured apparent activation energies, of silanes with silica's OH and of water with Al–CH₃, with zero-point terms added, r²SCAN+rVV10 was off by 0.27 eV on average (31% of their mean size), and too low in 2. On the same structures the error was 0.26 eV (30%) in HSE06-D3(BJ), 0.28 eV (33%) in rev-vdW-DF2, 0.48 eV (56%) in RPBE. Of 5 differences over 0.3 eV between those cases, r²SCAN+rVV10 had the right sign in 3, and was off by 0.45 eV (55%) on average. One reference was measured in supercritical CO₂, and one is our slope through two measured rates. No barrier of a metal precursor, or on a nitride, was checked. As a rough test of energies, one molecule's ligand exchanges in r²SCAN+rVV10 released this share of a whole cycle's measured heat, which includes the film's condensation: 72% for Al₂O₃. These checks, and any counts of repeated searches, are from calculations in our DFT code, another code. On our DFT code's structures for 81 cases, VASP's barriers and energies differed from that code's by a mean 0.016 eV in r²SCAN+rVV10 (1.4% of their mean size), by 0.009 eV or less in HSE06-D3(BJ) and RPBE (under 1%), and by 0.031 eV in rev-vdW-DF2 (3%). In the 38 quickest of 64 cases that were repeated whole, r²SCAN+rVV10's values differed by a median 0.013 eV (1%). But three of those searches ended with another path or site, and had values up to fourfold, or 1.5 eV, apart. RPBE has no dispersion term, so can put a state that dispersion binds, as it does a large adsorbed molecule, far too high. The methods' agreement is therefore also counted without it. A value “on a cluster” is a hybrid's on the slab, corrected to the named method on a cluster that is cut from it, and so isn't independent of that hybrid's."}, {"for": ["Ge(OH)₃", "In(OH)₂", "La(OH)₂", "Mg(OH)", "Sn(OH)₃", "Y(OH)₂", "Zn(OH)", "Zr(OH)₃"], "about": "Plane-wave PAW DFT on slabs in VASP 6.6.1, with no zero-point terms. A learned potential proposed the structures, r²SCAN+rVV10 converged them, and any other method is a single point on those. This sort of step missed our check against measurements. Against 4 measured apparent activation energies, of silanes with silica's OH and of water with Al–CH₃, with zero-point terms added, r²SCAN+rVV10 was off by 0.27 eV on average (31% of their mean size), and too low in 2. On the same structures the error was 0.26 eV (30%) in HSE06-D3(BJ), 0.28 eV (33%) in rev-vdW-DF2, 0.48 eV (56%) in RPBE. Of 5 differences over 0.3 eV between those cases, r²SCAN+rVV10 had the right sign in 3, and was off by 0.45 eV (55%) on average. One reference was measured in supercritical CO₂, and one is our slope through two measured rates. No barrier of a metal precursor, or on a nitride, was checked. As a rough test of energies, one molecule's ligand exchanges in r²SCAN+rVV10 released this share of a whole cycle's measured heat, which includes the film's condensation: 72% for Al₂O₃. These checks, and any counts of repeated searches, are from calculations in our DFT code, another code. On our DFT code's structures for 81 cases, VASP's barriers and energies differed from that code's by a mean 0.016 eV in r²SCAN+rVV10 (1.4% of their mean size), by 0.009 eV or less in HSE06-D3(BJ) and RPBE (under 1%), and by 0.031 eV in rev-vdW-DF2 (3%). In the 38 quickest of 64 cases that were repeated whole, r²SCAN+rVV10's values differed by a median 0.013 eV (1%). But three of those searches ended with another path or site, and had values up to fourfold, or 1.5 eV, apart. RPBE has no dispersion term, so can put a state that dispersion binds, as it does a large adsorbed molecule, far too high. The methods' agreement is therefore also counted without it."}], "agreement": {"margin": 0.03, "all methods but RPBE and ωB97M-V on a cluster": {"on_each_pair's_order": {"agree": 70, "disagree": 0, "too_close_to_tell": 8}}, "all methods": {"on_each_pair's_order": {"agree": 32, "disagree": 38, "too_close_to_tell": 8}}, "HSE06-D3(BJ) against r²SCAN+rVV10": {"on_each_pair's_order": {"agree": 72, "disagree": 0, "too_close_to_tell": 6}, "mean_difference": -0.148, "mean_absolute_difference_as_percent_of_the_mean_size": 14.5}, "rev-vdW-DF2 against r²SCAN+rVV10": {"on_each_pair's_order": {"agree": 70, "disagree": 0, "too_close_to_tell": 8}, "mean_difference": -0.127, "mean_absolute_difference_as_percent_of_the_mean_size": 12.4}, "RPBE against r²SCAN+rVV10": {"on_each_pair's_order": {"agree": 33, "disagree": 35, "too_close_to_tell": 10}, "mean_difference": -0.654, "mean_absolute_difference_as_percent_of_the_mean_size": 63.8}, "ωB97M-V on a cluster against r²SCAN+rVV10": {"on_each_pair's_order": {"agree": 9, "disagree": 0, "too_close_to_tell": 1}, "mean_difference": -0.092, "mean_absolute_difference_as_percent_of_the_mean_size": 8.7}}}, {"quantity": "the saddle's energy from the gas, in eV"}, {"quantity": "the adsorption energy, in eV"}, {"quantity": "the reaction energy, in eV"}]}